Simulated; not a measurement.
{"formula": "Cs3RbK4Cl8", "space_group": "R-3m", "property": "electric field gradients and quadrupole couplings", "method": {"name": "r²SCAN+rVV10", "program": "dft", "known_error": "In our tests on 74 crystals, 83 quadrupole couplings of various elements lay typically 10% from the measured ones, and within 25% four times in five, though small ones can be far off."}, "notes": ["The gradients are for atoms at rest. Vzz is the tensor's principal value of largest size. A coupling is the size of eQVzz/h, for the isotope's tabulated quadrupole moment Q (Stone, IAEA, INDC(NDS)-0833, 2021). A site's number counts its element's sites in the structure's order.", "The remaining notes are on the crystal's structure and ground state.", "The gap of a halide in r²SCAN+rVV10 is typically 25 to 35% too narrow, by our tests."], "structure": {"cell": {"a": 9.173, "c": 22.935}, "sites": [["Cs", "9d", 0.5, 0, 0.5], ["Rb", "3b", 0, 0, 0.5], ["K", "3a", 0, 0, 0], ["K", "9e", 0.5, 0, 0], ["Cl", "6c", 0, 0, 0.2602], ["Cl", "18h", 0.163, 0.837, 0.5913]], "relaxed_in": "r²SCAN+rVV10", "starting_structure": "a calculated one from the Alexandria database"}, "values": {"sites": {"Cs": {"Vzz_1e21_V_per_m2": -4.96, "asymmetry": 0.42, "isotope": "133Cs", "quadrupole_coupling_size_MHz": 0.411, "highest_NQR_line_MHz": 0.086}, "Rb": {"Vzz_1e21_V_per_m2": -2.69, "asymmetry": 0.0, "isotope": "87Rb", "quadrupole_coupling_size_MHz": 8.67, "highest_NQR_line_MHz": 4.34}, "K1": {"Vzz_1e21_V_per_m2": 0.74, "asymmetry": 0.0, "isotope": "39K", "quadrupole_coupling_size_MHz": 1.07, "highest_NQR_line_MHz": 0.537}, "K2": {"Vzz_1e21_V_per_m2": 0.65, "asymmetry": 0.64, "isotope": "39K", "quadrupole_coupling_size_MHz": 0.942, "highest_NQR_line_MHz": 0.502}, "Cl1": {"Vzz_1e21_V_per_m2": -0.174, "asymmetry": 0.0, "Vzz_axis": "along c", "isotope": "35Cl", "quadrupole_coupling_size_MHz": 0.343, "highest_NQR_line_MHz": 0.172}, "Cl2": {"Vzz_1e21_V_per_m2": 0.83, "asymmetry": 0.21, "Vzz_axis": "along its bonds to K and Rb", "isotope": "35Cl", "quadrupole_coupling_size_MHz": 1.64, "highest_NQR_line_MHz": 0.827}}}, "ground_state": {"method": "r²SCAN+rVV10", "program": "dft", "energy_above_hull_meV_per_atom": 28, "magnetic_order": "none"}, "notes_on_the_results": {"notes": ["By Löwdin's projections, Cl1's p orbital along the axis of Vzz holds 1.88 electrons, and the two across it 1.88 each on average; Cl2's p orbital along the axis of Vzz holds 1.91 electrons, and the two across it 1.89 each on average. These counts move charge from anions to cations, so they compare only between sites with like neighbours, and to about 0.03 electron. In our tests an imbalance of under 0.2 electron followed the gradient poorly."]}, "run_times": {"this_property": ["r²SCAN+rVV10 single point with electric field gradients (16 atoms, 4×4×4 k-mesh): 39 s on 4 vCPUs (Intel Xeon).", "r²SCAN+rVV10 single point (16 atoms, 4×4×4 k-mesh): 53 s on 4 vCPUs (Intel Xeon).", "Together these used 6.1 vCPU-minutes."]}}